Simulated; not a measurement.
{"formula": "CaEuBr4", "space_group": "P2/m", "property": "effective masses", "method": {"name": "r²SCAN+rVV10 without spin–orbit coupling or phonons, as the bare bands' conductivity masses, averaged over each edge's carriers at 300 K", "program": "The DFT code and BoltzTraP2 26.3.1", "known_error": "We have no test on magnets or on bands as narrow as its holes', whose masses depend strongly on the functional, and whose real carriers often hop as small polarons."}, "notes": ["The layers lie in the bc plane.", "A carrier's mass is the harmonic mean over directions.", "The distance to the next band is the least at one k-point, among the states within 0.1 eV of the edge.", "A density-of-states mass is that of one band with both spins which would hold as many carriers.", "Spin–orbit coupling on its heavy atoms can change the masses markedly.", "The moments are held in their order, which a real crystal may have lost at 300 K. Another order, even of nearly the same energy, can halve or double a heavy mass.", "Values are capped at 50 mₑ. A heavier mass is only rough, and the interpolation's noise can make it far too light.", "r²SCAN+rVV10 puts europium's filled 4f states too high, so the holes here may be theirs where a real crystal's aren't.", "Coordinates of k are in the reciprocal axes of the conventional cell.", "The remaining notes are on the crystal's structure and ground state.", "r²SCAN can make the volume of a compound of divalent Eu 5% too small.", "r²SCAN puts europium's filled 4f states too high, so the real gap may be much wider than r²SCAN's.", "r²SCAN+rVV10 can choose the wrong magnetic order, or give one to a crystal that really has none."], "caution": "Some of these results are doubtful; see the notes after them.", "values": {"electron_mass_mₑ": 0.81, "electron_masses_by_direction_mₑ": {"along b": 0.58, "along c": 0.73, "along a": 1.7}, "electron_mass_within_layers_mₑ": 0.64, "electron_density_of_states_mass_mₑ": 0.8, "effective_density_of_conduction_states_at_300_K_per_cm3": 1.8e+19, "conduction_bottom_at": "zone-boundary point k = (0, 0.5, 0.5)", "distance_to_the_next_conduction_band_of_its_spin_eV": 0.13, "distance_to_the_conduction_bottom_of_the_other_spin_eV": 0.31, "hole_mass_mₑ": 27, "hole_masses_by_direction_mₑ": {"along b": 9.1, "at 16° from the normal to the ab plane": "over 50", "at 16° from a": "over 50"}, "hole_mass_within_layers_mₑ": 18, "hole_density_of_states_mass_mₑ": 18, "effective_density_of_valence_states_at_300_K_per_cm3": 1.8e+21, "valence_top_at": "Γ", "distance_to_the_next_valence_band_of_its_spin_eV": 0.0, "distance_to_the_valence_top_of_the_other_spin_eV": "over 3"}, "structure": {"cell": {"a": 6.229, "b": 4.323, "c": 7.524, "beta": 90.24}, "sites": [["Ca", "1a", 0, 0, 0], ["Eu", "1f", 0, 0.5, 0.5], ["Br", "2m", 0.2568, 0, 0.3227], ["Br", "2n", 0.249, 0.5, 0.8439]], "relaxed_in": "r²SCAN+rVV10", "starting_structure": "a calculated one from the Open Quantum Materials Database"}, "ground_state": {"method": "r²SCAN+rVV10", "program": "dft", "energy_above_hull_meV_per_atom": 37, "magnetic_order": "ferromagnetic", "kind_of_order_is_decided_in_this_method": false}, "notes_on_the_results": {"notes": ["Holes, whose edge lies at Γ: 9.13 mₑ along b, 380 at 16° from the normal to the ab plane and 1300 at 16° from a, with a harmonic mean of 26.6. Within the layers the mass runs from 9.13 mₑ along b to 400 along c, with a harmonic mean of 17.9, or 15.4 with the heavier counted as 50. Their density-of-states mass, that of one band with both spins which would hold as many carriers as all their valleys do, is 17.5 mₑ. At the edge's own wavevector, the next band of its spin lies 0.03 eV lower. Among the states within 0.1 eV of the edge, that vertical distance falls to zero. The other spin's edge lies about 3.43 eV lower.", "The gap of these bands, 1.20 eV, is well under HSE06's, 3.34, so their edges may be other states than the real ones, or have other shapes.", "The remaining notes are on the crystal's structure and ground state.", "The magnetic order is undecided, since the lowest states are too close to rank with confidence.", "The gap depends on the order: in r²SCAN+rVV10 and on the same k-points, another state, with opposed spins and no net moment, has a gap that is 0.09 eV wider."]}, "run_times": {"this_property": ["r²SCAN+rVV10 single point with band energies, 5 runs (6 atoms, 224 k-points, spin-polarised): from 9 s (bands at 84 k-points) to 21 s (bands at 320 k-points) on 16 vCPUs, summing to 72 s.", "BoltzTraP2, band interpolation and Boltzmann transport (6 atoms, 11 bands, 592 irreducible k-points): 8 s on 4 vCPUs (Intel Xeon).", "Together these used 20 vCPU-minutes."]}}